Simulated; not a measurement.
{"formula": "Rh2PtSn2", "space_group": "Cmc2_1", "property": "band gap", "method": {"name": "HSE06, without phonons or spin–orbit coupling", "program": "dft", "known_error": "In our tests HSE06 closed several narrow gaps, of up to 0.3 eV, and an optical one of 0.75 eV. A zero can also be false where the real crystal has a lower symmetry."}, "values": {"band_gap_eV": 0.0, "band_gap_with_spin_orbit_eV": null}, "structure": {"cell": {"a": 4.145, "b": 14.512, "c": 5.663}, "sites": [["Rh", "4a", 0, 0.0202, 0], ["Rh", "4a", 0, 0.1756, 0.3925], ["Pt", "4a", 0, 0.3838, 0.2215], ["Sn", "4a", 0, 0.2053, 0.9144], ["Sn", "4a", 0, 0.4297, 0.7565]], "relaxed_in": "r²SCAN", "starting_structure": "a calculated one from the Alexandria database"}, "ground_state": {"method": "r²SCAN", "program": "dft", "energy_above_hull_meV_per_atom": 70, "band_gap_eV": 0.0, "band_gap_with_spin_orbit_eV": 0.0, "magnetic_order": "none"}, "notes_on_the_results": {"notes": ["HSE06 with spin–orbit coupling wasn't run, since so plain a metal would have no gap with it either."]}, "run_times": {"this_property": ["HSE06 single point with band energies (10 atoms, 135 k-points, bands at 12 k-points): 59 s on 16 vCPUs (AMD EPYC)."]}}